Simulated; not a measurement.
{"formula": "Ge3Si13", "space_group": "P1", "property": "elastic stiffness", "method": {"name": "r²SCAN, from the stresses under strains of about 1% with the atoms relaxed, at 0 K", "program": "dft", "known_error": "In our tests of r²SCAN on semiconductors and insulators without moments, the bulk modulus was typically 6% from the measured one (167 crystals), and the shear modulus 4%, mostly too high (57)."}, "notes": ["The constants are the independent ones, in Voigt's notation, with x along a and y in the plane of a and b.", "The first three moduli are a polycrystal's, as Hill's means of Reuss's and Voigt's bounds, and they give the sound speeds and the Debye temperature. The hydrostatic bulk modulus is a single crystal's, in the limit of zero pressure. The minimum conductivity is Cahill's estimate of what vibrations alone would carry in the same solid fully disordered, at high temperature, and isn't the crystal's.", "An elastically stable crystal can still have unstable vibrations."], "structure": {"cell": {"a": 6.714, "b": 10.254, "c": 10.255, "alpha": 81.78, "beta": 70.9, "gamma": 83.74}, "sites": [["Ge", "1a", 0, 0, 0], ["Ge", "1a", 0.0008, 0.3736, 0.8759], ["Ge", "1a", 0.3724, 0.6059, 0.046], ["Ge", "1a", 0.5001, 0.8155, 0.062], ["Ge", "1a", 0.8728, 0.6735, 0.3581], ["Ge", "1a", 0.8739, 0.5506, 0.7305], ["Si", "1a", 0.0004, 0.2499, 0.2506], ["Si", "1a", -0.0003, 0.8787, 0.3754], ["Si", "1a", 0.0002, 0.755, 0.7478], ["Si", "1a", 0.0025, 0.498, 0.4966], ["Si", "1a", 0.3723, 0.8614, 0.2995], ["Si", "1a", 0.3725, 0.7369, 0.6708], ["Si", "1a", 0.3736, 0.1109, 0.5464], ["Si", "1a", 0.3746, 0.2329, 0.1717], ["Si", "1a", 0.3747, 0.4839, 0.4215], ["Si", "1a", 0.378, 0.9884, 0.9176], ["Si", "1a", 0.3794, 0.3597, 0.7941], ["Si", "1a", 0.4931, 0.6882, 0.4384], ["Si", "1a", 0.4962, 0.5636, 0.8082], ["Si", "1a", 0.499, 0.0631, 0.3134], ["Si", "1a", 0.5004, 0.1896, 0.9363], ["Si", "1a", 0.5008, 0.3127, 0.5613], ["Si", "1a", 0.5001, 0.4338, 0.1894], ["Si", "1a", 0.5002, 0.9393, 0.6854], ["Si", "1a", 0.8718, 0.1713, 0.857], ["Si", "1a", 0.8725, 0.0487, 0.2369], ["Si", "1a", 0.8722, 0.4203, 0.1126], ["Si", "1a", 0.8748, 0.2968, 0.4835], ["Si", "1a", 0.8739, 0.9249, 0.6084], ["Si", "1a", 0.8776, 0.7947, 0.982], ["Si", "1a", 0.9948, 0.6234, 0.1228], ["Si", "1a", 0.9994, 0.1264, 0.6239]], "relaxed_in": "r²SCAN", "starting_structure": "a calculated one from the Open Quantum Materials Database"}, "values": {"bulk_modulus_GPa": 92.3, "shear_modulus_GPa": 66.7, "young_modulus_GPa": 161, "poisson_ratio": 0.21, "elastically_stable": true, "elastic_constants_GPa": {"C11": 189, "C12": 47.8, "C13": 40.2, "C22": 184, "C23": 45.0, "C33": 192, "C44": 66.5, "C55": 61.6, "C66": 69.3, "C14": -2.8, "C15": -12.7, "C16": -4.1, "C24": -6.5, "C25": 9.0, "C26": 11.2, "C34": 9.3, "C35": 3.6, "C36": -7.1, "C45": -7.1, "C46": 9.0, "C56": -2.8}, "density_g_per_cm3": 2.94, "hydrostatic_bulk_modulus_GPa": 92.3, "bulk_modulus_bounds_GPa": [92.3, 92.3], "shear_modulus_bounds_GPa": [65.2, 68.3], "universal_anisotropy_index": 0.23, "bulk_over_shear_modulus": 1.38, "young_moduli_along_x_y_z_GPa": [167, 159, 172], "linear_compressibilities_along_x_y_z_per_TPa": [3.61, 3.61, 3.61], "longitudinal_sound_speed_km_per_s": 7.85, "transverse_sound_speed_km_per_s": 4.77, "mean_sound_speed_km_per_s": 5.27, "debye_temperature_K": 572, "minimum_lattice_thermal_conductivity_W_per_m_K": 1.3}, "ground_state": {"method": "r²SCAN", "program": "dft", "energy_above_hull_meV_per_atom": 5, "magnetic_order": "none"}, "notes_on_the_results": {"notes": ["The remaining notes are on the crystal's structure and ground state.", "At its size, the gap in r²SCAN is typically 20 to 40% too narrow, by our tests, and can be under half the real one."]}, "run_times": {"this_property": ["r²SCAN relaxation in a fixed cell for the elastic constants (32 atoms, 96 k-points, 4 steps): 6 s on one H100 GPU.", "r²SCAN relaxation in a fixed cell for the elastic constants, 11 runs (32 atoms, 96 k-points, 4 steps): 67 s to 3.0 min each on 16 vCPUs, summing to 19 min.", "Together these used 5.2 vCPU-hours and 6 s of an H100."]}}